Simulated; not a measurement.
{"series": "The Lomer edge dislocation, in its lowest form found, in diamond-cubic and zinc-blende crystals", "what_changes": "the host", "about": "These values are gathered from the members' own records, and the series may have further members that aren't given here. A pair of members is compared in the methods that have both. The methods disagree on it if two put it in opposite orders, each by more than any stated margin, and it's otherwise too close to tell if one is within that margin. Signs are counted likewise. A percentage is null where the mean size is within the margin. Agreement between methods doesn't show that they're right.", "quantities": [{"quantity": "the excess energy in that array, in eV for each Å of line", "methods_and_checks": ["Plane-wave PAW DFT, on periodic arrays of dislocations 1 to 4 nm apart. r²SCAN relaxed the structures, and the other methods are single points. This kind of calculation missed its check against measurements. Only 4 of 11 HSE06 level depths were within a factor of 1.5 (median error 61%), and those of partials in CdTe, ZnSe and GaN, which charge each other in these cells, were 680–850% too deep. r²SCAN matched 9 of 11 imaged forms, no better than guessing, missing AlN's edge and GaN's mixed core. Two spacings in CdTe were 1% and 11% too wide. Energies and bond lengths are unchecked."], "members": [{"member": "diamond", "note": "So whatever happens over about 5 Å from a core may owe more to the cell than to a lone dislocation.", "r²SCAN": 3.353, "HSE06": 3.447, "dielectric-dependent r²SCAN hybrid": 3.48}, {"member": "c-BN", "note": "So whatever happens over about 5 Å from a core may owe more to the cell than to a lone dislocation.", "r²SCAN": 3.606, "HSE06": 3.664, "dielectric-dependent r²SCAN hybrid": 3.748}, {"member": "3C-SiC", "note": "So whatever happens over about 5 Å from a core may owe more to the cell than to a lone dislocation.", "r²SCAN": 2.503, "HSE06": 2.494, "dielectric-dependent r²SCAN hybrid": 2.57}, {"member": "BP", "note": "So whatever happens over about 5 Å from a core may owe more to the cell than to a lone dislocation.", "r²SCAN": 1.975, "HSE06": 1.997, "dielectric-dependent r²SCAN hybrid": 2.02}, {"member": "BAs", "note": "So whatever happens over about 5 Å from a core may owe more to the cell than to a lone dislocation.", "r²SCAN": 1.731, "HSE06": 1.769, "dielectric-dependent r²SCAN hybrid": 1.782}, {"member": "ZnS", "note": "So whatever happens over about 5 Å from a core may owe more to the cell than to a lone dislocation.", "r²SCAN": 1.174, "HSE06": 1.15, "dielectric-dependent r²SCAN hybrid": 1.207}, {"member": "Si", "note": "So whatever happens over about 5 Å from a core may owe more to the cell than to a lone dislocation. ", "r²SCAN": 1.163, "HSE06": 1.163, "dielectric-dependent r²SCAN hybrid": 1.186}, {"member": "GaP", "note": "So whatever happens over about 5 Å from a core may owe more to the cell than to a lone dislocation.", "r²SCAN": 1.192, "HSE06": 1.189, "dielectric-dependent r²SCAN hybrid": 1.227}, {"member": "AlP", "note": "So whatever happens over about 5 Å from a core may owe more to the cell than to a lone dislocation.", "r²SCAN": 1.252, "HSE06": 1.229, "dielectric-dependent r²SCAN hybrid": 1.28}, {"member": "ZnSe", "note": "So whatever happens over about 5 Å from a core may owe more to the cell than to a lone dislocation.", "r²SCAN": 1.031, "HSE06": 1.012, "dielectric-dependent r²SCAN hybrid": 1.065}, {"member": "GaAs", "note": "So whatever happens over about 5 Å from a core may owe more to the cell than to a lone dislocation.", "r²SCAN": 1.047, "HSE06": 1.05, "dielectric-dependent r²SCAN hybrid": 1.081}, {"member": "Ge", "note": "In r²SCAN this cell has little or no gap, so its energy and structure may depend on the few k-points along the line, and a hybrid's gap or moments there can be false. The DFT code warned of gap_may_close in HSE06 and the dielectric-dependent r²SCAN hybrid. So whatever happens over about 5 Å from a core may owe more to the cell than to a lone dislocation.", "r²SCAN": 0.974, "HSE06": 0.994, "dielectric-dependent r²SCAN hybrid": 1.001}, {"member": "AlAs", "note": "So whatever happens over about 5 Å from a core may owe more to the cell than to a lone dislocation.", "r²SCAN": 1.139, "HSE06": 1.116, "dielectric-dependent r²SCAN hybrid": 1.168}, {"member": "InP", "note": "So whatever happens over about 5 Å from a core may owe more to the cell than to a lone dislocation.", "r²SCAN": 0.945, "HSE06": 0.964, "dielectric-dependent r²SCAN hybrid": 0.979}, {"member": "InAs", "note": "In r²SCAN this cell has little or no gap, so its energy and structure may depend on the few k-points along the line, and a hybrid's gap or moments there can be false. The DFT code warned of gap_may_close in HSE06. So whatever happens over about 5 Å from a core may owe more to the cell than to a lone dislocation.", "r²SCAN": 0.839, "HSE06": 0.857, "LAK": 0.874}, {"member": "ZnTe", "note": "So whatever happens over about 5 Å from a core may owe more to the cell than to a lone dislocation. A harder search, from another seed, found a form whose core energy in r²SCAN is 0.015 eV/Å (4%) below the lowest here.", "r²SCAN": 0.893, "HSE06": 0.873, "dielectric-dependent r²SCAN hybrid": 0.919}, {"member": "GaSb", "note": "In r²SCAN this cell has little or no gap, so its energy and structure may depend on the few k-points along the line, and a hybrid's gap or moments there can be false. The DFT code warned of gap_may_close in HSE06 and the dielectric-dependent r²SCAN hybrid. So whatever happens over about 5 Å from a core may owe more to the cell than to a lone dislocation.", "r²SCAN": 0.834, "HSE06": 0.848, "dielectric-dependent r²SCAN hybrid": 0.861}, {"member": "AlSb", "note": "So whatever happens over about 5 Å from a core may owe more to the cell than to a lone dislocation.", "r²SCAN": 0.896, "HSE06": 0.891, "dielectric-dependent r²SCAN hybrid": 0.921}, {"member": "CdTe", "note": "In r²SCAN this cell has little or no gap, so its energy and structure may depend on the few k-points along the line, and a hybrid's gap or moments there can be false. The 6/8 ring is seen by electron microscopy, 7.2 Å across (Sun et al., 2016), but in r²SCAN that start lost its shape, and the same two Cd columns ended 11% farther apart. So whatever happens over about 5 Å from a core may owe more to the cell than to a lone dislocation.", "r²SCAN": 0.686, "HSE06": 0.698, "dielectric-dependent r²SCAN hybrid": 0.716}], "agreement": {"margin": 0.005, "all methods": {"on_each_member's_sign": {"agree": 19, "disagree": 0}, "on_each_pair's_order": {"agree": 168, "disagree": 1, "too_close_to_tell": 2}}, "HSE06 against r²SCAN": {"on_each_member's_sign": {"agree": 19, "disagree": 0}, "on_each_pair's_order": {"agree": 168, "disagree": 1, "too_close_to_tell": 2}, "mean_difference": 0.00905, "mean_absolute_difference_as_percent_of_the_mean_size": 1.6, "mean_absolute_difference_in_changes_between_members_as_percent_of_their_mean_size": 4.0}, "dielectric-dependent r²SCAN hybrid against r²SCAN": {"on_each_member's_sign": {"agree": 18, "disagree": 0}, "on_each_pair's_order": {"agree": 152, "disagree": 0, "too_close_to_tell": 1}, "mean_difference": 0.0454, "mean_absolute_difference_as_percent_of_the_mean_size": 3.1, "mean_absolute_difference_in_changes_between_members_as_percent_of_their_mean_size": 3.5}}}, {"quantity": "how far the array's Kohn–Sham gap lies below the crystal's, in eV", "methods_and_checks": ["Plane-wave PAW DFT, on periodic arrays of dislocations 1 to 4 nm apart. r²SCAN relaxed the structures, and the other methods are single points. This kind of calculation missed its check against measurements. Only 4 of 11 HSE06 level depths were within a factor of 1.5 (median error 61%), and those of partials in CdTe, ZnSe and GaN, which charge each other in these cells, were 680–850% too deep. r²SCAN matched 9 of 11 imaged forms, no better than guessing, missing AlN's edge and GaN's mixed core. Two spacings in CdTe were 1% and 11% too wide. Energies and bond lengths are unchecked."], "members": [{"member": "diamond", "note": "So whatever happens over about 5 Å from a core may owe more to the cell than to a lone dislocation.", "r²SCAN": 0.93, "HSE06": 0.83, "dielectric-dependent r²SCAN hybrid": 0.88}, {"member": "c-BN", "note": "So whatever happens over about 5 Å from a core may owe more to the cell than to a lone dislocation.", "r²SCAN": 3.07, "HSE06": 2.75, "dielectric-dependent r²SCAN hybrid": 2.89}, {"member": "3C-SiC", "note": "So whatever happens over about 5 Å from a core may owe more to the cell than to a lone dislocation.", "r²SCAN": 0.4, "HSE06": 0.39, "dielectric-dependent r²SCAN hybrid": 0.42}, {"member": "BP", "note": "So whatever happens over about 5 Å from a core may owe more to the cell than to a lone dislocation.", "r²SCAN": 0.97, "HSE06": 1.01, "dielectric-dependent r²SCAN hybrid": 1.0}, {"member": "BAs", "note": "So whatever happens over about 5 Å from a core may owe more to the cell than to a lone dislocation.", "r²SCAN": 0.76, "HSE06": 0.81, "dielectric-dependent r²SCAN hybrid": 0.77}, {"member": "ZnS", "note": "So whatever happens over about 5 Å from a core may owe more to the cell than to a lone dislocation.", "r²SCAN": 1.69, "HSE06": 1.8, "dielectric-dependent r²SCAN hybrid": 1.87}, {"member": "Si", "note": "So whatever happens over about 5 Å from a core may owe more to the cell than to a lone dislocation. ", "r²SCAN": 0.44, "HSE06": 0.45, "dielectric-dependent r²SCAN hybrid": 0.46}, {"member": "GaP", "note": "So whatever happens over about 5 Å from a core may owe more to the cell than to a lone dislocation.", "r²SCAN": 1.05, "HSE06": 1.02, "dielectric-dependent r²SCAN hybrid": 1.06}, {"member": "AlP", "note": "So whatever happens over about 5 Å from a core may owe more to the cell than to a lone dislocation.", "r²SCAN": 1.14, "HSE06": 1.16, "dielectric-dependent r²SCAN hybrid": 1.21}, {"member": "ZnSe", "note": "So whatever happens over about 5 Å from a core may owe more to the cell than to a lone dislocation.", "r²SCAN": 1.48, "HSE06": 1.5, "dielectric-dependent r²SCAN hybrid": 1.64}, {"member": "GaAs", "note": "So whatever happens over about 5 Å from a core may owe more to the cell than to a lone dislocation.", "r²SCAN": 0.83, "HSE06": 0.96, "dielectric-dependent r²SCAN hybrid": 0.96}, {"member": "Ge", "note": "In r²SCAN this cell has little or no gap, so its energy and structure may depend on the few k-points along the line, and a hybrid's gap or moments there can be false. The DFT code warned of gap_may_close in HSE06 and the dielectric-dependent r²SCAN hybrid. So whatever happens over about 5 Å from a core may owe more to the cell than to a lone dislocation.", "r²SCAN": 0.34, "HSE06": 0.69, "dielectric-dependent r²SCAN hybrid": 0.45}, {"member": "AlAs", "note": "So whatever happens over about 5 Å from a core may owe more to the cell than to a lone dislocation.", "r²SCAN": 0.9, "HSE06": 0.88, "dielectric-dependent r²SCAN hybrid": 0.94}, {"member": "InP", "note": "So whatever happens over about 5 Å from a core may owe more to the cell than to a lone dislocation.", "r²SCAN": 0.78, "HSE06": 0.89, "dielectric-dependent r²SCAN hybrid": 0.9}, {"member": "InAs", "note": "In r²SCAN this cell has little or no gap, so its energy and structure may depend on the few k-points along the line, and a hybrid's gap or moments there can be false. The DFT code warned of gap_may_close in HSE06. So whatever happens over about 5 Å from a core may owe more to the cell than to a lone dislocation.", "r²SCAN": 0.04, "HSE06": 0.28, "LAK": 0.26}, {"member": "ZnTe", "note": "So whatever happens over about 5 Å from a core may owe more to the cell than to a lone dislocation. A harder search, from another seed, found a form whose core energy in r²SCAN is 0.015 eV/Å (4%) below the lowest here.", "r²SCAN": 1.63, "HSE06": 1.74, "dielectric-dependent r²SCAN hybrid": 1.84}, {"member": "GaSb", "note": "In r²SCAN this cell has little or no gap, so its energy and structure may depend on the few k-points along the line, and a hybrid's gap or moments there can be false. The DFT code warned of gap_may_close in HSE06 and the dielectric-dependent r²SCAN hybrid. So whatever happens over about 5 Å from a core may owe more to the cell than to a lone dislocation.", "r²SCAN": 0.42, "HSE06": 0.68, "dielectric-dependent r²SCAN hybrid": 0.55}, {"member": "AlSb", "note": "So whatever happens over about 5 Å from a core may owe more to the cell than to a lone dislocation.", "r²SCAN": 0.9, "HSE06": 0.95, "dielectric-dependent r²SCAN hybrid": 0.94}, {"member": "CdTe", "note": "In r²SCAN this cell has little or no gap, so its energy and structure may depend on the few k-points along the line, and a hybrid's gap or moments there can be false. The 6/8 ring is seen by electron microscopy, 7.2 Å across (Sun et al., 2016), but in r²SCAN that start lost its shape, and the same two Cd columns ended 11% farther apart. So whatever happens over about 5 Å from a core may owe more to the cell than to a lone dislocation.", "r²SCAN": 1.08, "HSE06": 1.14, "dielectric-dependent r²SCAN hybrid": 1.19}], "agreement": {"margin": 0.03, "all methods": {"on_each_member's_sign": {"agree": 19, "disagree": 0}, "on_each_pair's_order": {"agree": 152, "disagree": 5, "too_close_to_tell": 14}}, "HSE06 against r²SCAN": {"on_each_member's_sign": {"agree": 19, "disagree": 0}, "on_each_pair's_order": {"agree": 153, "disagree": 5, "too_close_to_tell": 13}, "mean_difference": 0.0568, "mean_absolute_difference_as_percent_of_the_mean_size": 10.8, "mean_absolute_difference_in_changes_between_members_as_percent_of_their_mean_size": 22.2}, "dielectric-dependent r²SCAN hybrid against r²SCAN": {"on_each_member's_sign": {"agree": 18, "disagree": 0}, "on_each_pair's_order": {"agree": 138, "disagree": 1, "too_close_to_tell": 14}, "mean_difference": 0.0644, "mean_absolute_difference_as_percent_of_the_mean_size": 8.6, "mean_absolute_difference_in_changes_between_members_as_percent_of_their_mean_size": 15.7}}}]}